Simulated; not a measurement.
{"material": "amorphous SiO₂/largely crystalline HfO₂ with an oxide layer of 50% Al and 50% La", "family": "dipole layers between amorphous silica and largely crystalline hafnia", "design": {"dopant": "Al", "codopant": "La", "share": 50}, "added_cations_1e14_per_cm2": {"Al": 3.63, "La": 3.63}, "method": "Learned potentials made this structure. NEP89 quenched the two films, and PET-MAD relaxed them, and then, with every mass set to 25 u, melted the middle of the stack at 5000 K, held it at 3200 K for 4.5 ps, cooled it to 1400 K in 9 ps and then to 100 K, and relaxed it. r²SCAN at 500 eV (PAW, Γ point, dipole correction) then relaxed it for up to 12 steps, towards 0.12 eV/Å. Atoms tagged 0 stayed where the potentials put them, and those tagged 2 moved as one body. The undoped stacks' and crystalline oxides' values were calculated beforehand in the DFT code, with the same PAW files. A threshold shift is the vacuum step of a blank, which is the same stack with a layer of HfO₂, less this stack's.", "check_against_measurements": "This method missed its check: for six elements, differences between mean shifts were 0.32 V off, where 0.25 was allowed and predicting no change gives 0.44. That supports a large change's direction, and not its size. The other quantities are unchecked. Measured with Al alone, in other stacks: +40 mV for each 10¹⁴/cm² (Suarez-Segovia et al., IEEE Electron Device Letters), and +0.12 V for 0.56 nm of its oxide (Zheng et al., IEEE Transactions on Electron Devices, 2022).", "limits": "There is no silicon channel, gate metal or fixed charge, and the layer was put at the interface by hand. The potentials have no explicit long-range electrostatics. PET-MAD's energies favour large dipoles more than r²SCAN's do, so it probably exaggerates differences between layers. The slab's free faces can set its gap. The melt's height is fixed by an assumed volume for each oxide, which the added thickness mostly repeats.", "note": "This is one small glass. Its step scatters from glass to glass by 0.6 to 1.2 V, depending on the layer, so only the mean of many is a prediction. A state's shares are as the DFT code divides it among the atoms, and another division would give other shares.", "zero_of_the_shifts": "The blank only adds HfO₂ to HfO₂, which should shift nothing, yet its vacuum step lies 0.26 ± 0.05 V from that of the stack with no layer, for an unknown cause. So the zero of these shifts is unsure by about that much, and those from the blank were mostly more negative than the measured ones.", "threshold_shift_of_all_cells_V": {"mean": -0.405, "standard_error": 0.08, "cells": 128, "mean_from_the_stack_with_no_layer": -0.14}, "r2SCAN": {"vacuum_step_hafnia_less_silica_eV": -2.093, "slab_gap_eV": 3.664, "highest_filled_state_shares": {"O": 0.95, "Si": 0.02, "Hf": 0.0, "Al": 0.0, "La": 0.03}, "lowest_empty_state_shares": {"O": 0.41, "Si": 0.0, "Hf": 0.59, "Al": 0.0, "La": 0.0}, "threshold_shift_V": 1.077, "largest_force_left_eV_per_angstrom": 0.091, "dopants": {"Al": {"effective_coordination_number": 4.35, "oxygen_bond_angstrom": 1.804, "share_of_its_oxygens_on_Si": 0.5, "share_of_its_oxygens_on_Hf": 0.25}, "La": {"effective_coordination_number": 4.4, "oxygen_bond_angstrom": 2.389, "share_of_its_oxygens_on_Si": 0.63, "share_of_its_oxygens_on_Hf": 0.26}}, "Si_O_Si_bridges": 41, "oxygens_on_one_Si": 14, "O_O_bonds": 0}, "structure_from_the_learned_potentials": {"cell_angstrom": [10.5, 10.5, 29.0], "elements": "O Si O O O Si Si Si Si O O Si O O O O Si O O O O O O Si O Si O O O O O Si O O O O Si O O Si O O Si O Si Si O O O Si Si Si Si O Si Si O Si O O O Si Si O O O O O O O O O O Hf O O O Hf Hf Hf O O O Hf O O O O Hf Hf Hf Hf O Hf Hf O O O O O Hf Hf O O O Hf Hf Hf O O O O O O O Hf O O O O O O O Hf O O Hf Hf Hf O O Hf O O O O Hf O O O O O O Hf O O O Al La La O O O O O Al O Al La O La O Al O", "tags": "10011101111111000001100011010111011110101011100001010001110100000111000122221112212121111111212211222121222122221112111221121212211122112211221211111111111111111111", "positions_angstrom": [[4.878, 8.958, 11.855], [4.524, 10.298, 5.844], [1.972, 4.996, 6.39], [3.463, 10.338, 10.027], [1.631, 3.718, 10.228], [3.78, 2.488, 12.157], [3.104, 3.962, 6.96], [0.94, 9.962, 11.294], [6.057, 8.556, 10.726], [0.937, 8.759, 10.207], [8.726, 7.83, 13.029], [3.421, 7.671, 15.801], [4.663, 3.373, 13.167], [7.624, 2.487, 9.926], [4.598, 0.019, 7.482], [3.506, 0.895, 5.181], [0.924, 6.164, 6.855], [7.426, 4.479, 6.237], [9.435, 8.549, 8.554], [9.947, 2.554, 11.19], [7.445, 9.09, 11.189], [1.912, 10.171, 6.786], [0.801, 6.593, 8.424], [9.848, 1.529, 6.188], [3.615, 9.095, 18.293], [9.67, 6.636, 12.398], [3.828, 8.836, 5.62], [8.019, 0.984, 12.135], [4.62, 3.964, 6.293], [4.479, 0.985, 12.172], [3.963, 5.333, 10.826], [10.482, 7.629, 9.472], [3.237, 8.404, 8.138], [2.117, 2.411, 12.385], [8.86, 5.239, 12.75], [5.5, 5.91, 12.91], [3.799, 10.124, 11.602], [7.57, 10.186, 7.437], [5.824, 5.423, 15.48], [2.565, 8.672, 6.664], [10.266, 9.993, 12.406], [9.697, 3.078, 6.595], [8.915, 4.286, 14.108], [5.993, 6.975, 10.566], [5.514, 5.647, 11.313], [2.15, 1.126, 6.064], [9.974, 0.565, 7.501], [9.91, 5.659, 6.471], [6.497, 2.114, 6.824], [3.209, 4.161, 9.98], [7.138, 0.727, 6.254], [8.653, 1.586, 10.785], [8.919, 4.444, 6.943], [8.658, 4.427, 8.561], [4.135, 9.626, 8.767], [7.326, 4.005, 9.483], [5.566, 9.12, 9.306], [1.061, 2.429, 11.069], [6.092, 4.233, 8.439], [2.328, 9.853, 12.28], [2.488, 2.455, 6.96], [8.942, 10.105, 8.319], [6.124, 3.7, 6.896], [1.508, 7.546, 6.181], [8.492, 1.073, 5.409], [6.704, 4.633, 10.841], [8.97, 0.327, 9.783], [9.821, 6.821, 10.731], [3.309, 4.565, 8.425], [6.03, 0.002, 5.308], [0.724, 1.404, 5.331], [3.98, 2.848, 10.568], [3.595, 2.74, 22.001], [5.345, 3.857, 22.283], [0.098, 5.267, 21.801], [5.338, 5.228, 23.752], [3.17, 4.22, 15.043], [7.072, 0.288, 19.631], [7.062, 5.594, 19.752], [7.098, 1.274, 23.392], [7.096, 0.017, 21.81], [8.837, 1.382, 20.042], [1.844, 10.478, 23.764], [5.504, 2.96, 18.142], [7.092, 7.991, 21.993], [1.995, 6.597, 19.603], [1.748, 9.302, 20.106], [0.012, 9.371, 18.094], [1.697, 8.103, 18.201], [3.583, 10.475, 19.737], [0.194, 5.528, 19.588], [1.648, 2.79, 18.28], [3.583, 5.268, 21.801], [8.894, 2.833, 18.622], [8.849, 3.856, 22.285], [8.842, 5.23, 23.752], [1.997, 1.275, 19.546], [7.207, 4.44, 17.943], [8.85, 10.478, 23.762], [5.346, 10.478, 23.765], [5.343, 9.108, 22.292], [3.562, 5.23, 19.658], [3.592, 0.016, 21.808], [3.558, 1.143, 14.556], [0.098, 2.741, 22.003], [3.589, 6.519, 23.386], [1.846, 3.858, 22.289], [0.056, 0.179, 19.644], [0.097, 0.018, 21.804], [0.091, 7.992, 21.996], [5.349, 2.421, 23.812], [1.838, 7.671, 23.816], [0.059, 4.136, 18.101], [7.311, 9.808, 14.006], [5.437, 4.15, 20.112], [3.597, 1.271, 23.392], [8.775, 4.106, 20.15], [8.983, 6.526, 19.855], [5.392, 9.435, 20.139], [1.848, 2.42, 23.819], [5.343, 7.668, 23.814], [0.016, 6.888, 17.956], [5.048, 1.334, 19.281], [7.09, 6.521, 23.381], [2.718, 6.77, 17.001], [7.088, 5.267, 21.797], [5.564, 8.219, 18.144], [8.843, 9.109, 22.288], [0.097, 1.27, 23.392], [10.415, 1.611, 18.128], [7.162, 9.58, 18.055], [8.766, 8.039, 18.465], [7.099, 2.742, 21.998], [8.839, 7.671, 23.813], [10.425, 3.77, 14.391], [0.575, 6.592, 13.184], [1.841, 9.109, 22.289], [3.591, 7.992, 22.002], [4.943, 8.187, 16.156], [2.128, 2.073, 16.511], [1.842, 5.229, 23.763], [8.847, 2.421, 23.819], [6.967, 7.516, 19.446], [0.091, 6.523, 23.386], [5.16, 2.49, 16.293], [2.263, 8.864, 15.785], [1.767, 4.068, 20.125], [7.262, 5.47, 16.432], [6.72, 7.619, 14.35], [6.376, 1.49, 13.962], [3.546, 3.761, 18.249], [8.638, 5.361, 15.366], [1.168, 0.892, 10.525], [8.851, 9.382, 20.108], [7.447, 7.174, 16.987], [3.549, 2.597, 15.57], [7.776, 3.156, 14.161], [8.424, 9.66, 12.545], [1.649, 0.298, 14.697], [4.974, 6.36, 18.839], [1.175, 5.526, 15.062], [3.51, 6.728, 14.495], [4.536, 5.133, 14.275], [7.229, 1.835, 18.167]]}, "structure_after_r2SCAN": {"cell_angstrom": [10.5, 10.5, 29.0], "elements": "O Si O O O Si Si Si Si O O Si O O O O Si O O O O O O Si O Si O O O O O Si O O O O Si O O Si O O Si O Si Si O O O Si Si Si Si O Si Si O Si O O O Si Si O O O O O O O O O O Hf O O O Hf Hf Hf O O O Hf O O O O Hf Hf Hf Hf O Hf Hf O O O O O Hf Hf O O O Hf Hf Hf O O O O O O O Hf O O O O O O O Hf O O Hf Hf Hf O O Hf O O O O Hf O O O O O O Hf O O O Al La La O O O O O Al O Al La O La O Al O", "tags": "10011101111111000001100011010111011110101011100001010001110100000111000122221112212121111111212211222121222122221112111221121212211122112211221211111111111111111111", "positions_angstrom": [[4.838, 8.86, 11.841], [4.524, 10.298, 5.844], [1.972, 4.996, 6.39], [3.412, 10.288, 10.018], [1.598, 3.664, 10.196], [3.811, 2.402, 12.05], [3.104, 3.962, 6.96], [0.954, 9.93, 11.249], [6.013, 8.485, 10.689], [0.945, 8.71, 10.199], [8.85, 7.785, 13.014], [3.466, 7.559, 15.614], [4.672, 3.289, 13.08], [7.626, 2.472, 9.913], [4.598, 0.019, 7.482], [3.506, 0.895, 5.181], [0.924, 6.164, 6.855], [7.426, 4.479, 6.237], [9.435, 8.549, 8.554], [9.937, 2.492, 11.202], [7.395, 8.879, 11.295], [1.912, 10.171, 6.786], [0.801, 6.593, 8.424], [9.848, 1.529, 6.188], [3.679, 9.188, 17.93], [9.706, 6.566, 12.318], [3.828, 8.836, 5.62], [8.004, 0.886, 12.077], [4.62, 3.964, 6.293], [4.541, 0.919, 12.055], [3.899, 5.255, 10.827], [10.473, 7.614, 9.448], [3.237, 8.404, 8.138], [2.154, 2.312, 12.307], [8.875, 5.17, 12.621], [5.484, 5.894, 12.763], [3.8, 10.062, 11.573], [7.57, 10.186, 7.437], [5.881, 5.379, 15.256], [2.565, 8.672, 6.664], [10.296, 9.984, 12.377], [9.697, 3.078, 6.595], [9.014, 4.166, 13.932], [5.834, 6.94, 10.357], [5.463, 5.619, 11.182], [2.15, 1.126, 6.064], [9.974, 0.565, 7.501], [9.91, 5.659, 6.471], [6.497, 2.114, 6.824], [3.168, 4.106, 9.949], [7.138, 0.727, 6.254], [8.641, 1.553, 10.765], [8.919, 4.444, 6.943], [8.658, 4.427, 8.561], [4.135, 9.626, 8.767], [7.334, 3.993, 9.463], [5.592, 9.218, 9.334], [1.047, 2.373, 11.039], [6.092, 4.233, 8.439], [2.328, 9.813, 12.246], [2.488, 2.455, 6.96], [8.942, 10.105, 8.319], [6.124, 3.7, 6.896], [1.508, 7.546, 6.181], [8.492, 1.073, 5.409], [6.706, 4.642, 10.804], [8.946, 0.277, 9.794], [9.783, 6.79, 10.667], [3.309, 4.565, 8.425], [6.03, 0.002, 5.308], [0.724, 1.404, 5.331], [3.97, 2.783, 10.467], [3.645, 2.81, 21.589], [5.395, 3.926, 21.87], [0.148, 5.336, 21.388], [5.388, 5.297, 23.339], [3.18, 4.172, 14.88], [7.136, 0.358, 19.224], [7.107, 5.691, 19.363], [7.148, 1.343, 22.98], [7.146, 0.086, 21.398], [8.884, 1.457, 19.647], [1.894, 10.547, 23.352], [5.554, 3.028, 17.808], [7.142, 8.06, 21.581], [2.006, 6.678, 19.312], [1.795, 9.371, 19.702], [0.066, 9.446, 17.682], [1.757, 8.172, 17.847], [3.638, 10.569, 19.344], [0.246, 5.583, 19.19], [1.706, 2.846, 17.945], [3.633, 5.337, 21.388], [8.944, 2.902, 18.22], [8.899, 3.925, 21.873], [8.892, 5.3, 23.34], [2.04, 1.34, 19.208], [7.258, 4.476, 17.626], [8.9, 10.547, 23.35], [5.396, 10.548, 23.353], [5.393, 9.178, 21.88], [3.59, 5.352, 19.205], [3.642, 0.086, 21.396], [3.549, 0.99, 14.37], [0.148, 2.81, 21.591], [3.639, 6.588, 22.974], [1.896, 3.927, 21.877], [0.098, 0.242, 19.242], [0.147, 0.088, 21.392], [0.141, 8.062, 21.584], [5.399, 2.49, 23.4], [1.888, 7.74, 23.403], [0.148, 4.2, 17.686], [7.427, 9.776, 13.986], [5.468, 4.213, 19.721], [3.646, 1.341, 22.98], [8.861, 4.17, 19.752], [9.044, 6.589, 19.43], [5.448, 9.492, 19.74], [1.898, 2.49, 23.407], [5.393, 7.738, 23.402], [0.11, 6.936, 17.547], [5.124, 1.406, 18.948], [7.14, 6.59, 22.969], [2.936, 6.67, 16.91], [7.138, 5.336, 21.384], [5.624, 8.309, 17.821], [8.893, 9.178, 21.876], [0.147, 1.339, 22.98], [10.47, 1.676, 17.762], [7.204, 9.658, 17.638], [8.834, 8.098, 18.038], [7.149, 2.811, 21.586], [8.889, 7.74, 23.401], [10.526, 3.633, 14.135], [0.636, 6.472, 13.038], [1.891, 9.178, 21.877], [3.641, 8.061, 21.59], [4.96, 8.195, 15.845], [2.179, 2.013, 16.239], [1.892, 5.298, 23.35], [8.896, 2.491, 23.407], [7.077, 7.632, 19.064], [0.141, 6.592, 22.974], [5.177, 2.431, 15.998], [2.216, 8.67, 15.686], [1.821, 4.131, 19.732], [7.36, 5.465, 16.124], [6.691, 7.614, 14.068], [6.432, 1.399, 13.902], [3.596, 3.824, 17.874], [8.814, 5.209, 15.222], [1.143, 0.848, 10.461], [8.909, 9.454, 19.695], [7.54, 7.186, 16.61], [3.576, 2.519, 15.261], [7.869, 3.053, 14.051], [8.485, 9.6, 12.507], [1.585, 0.237, 14.571], [5.122, 6.446, 18.571], [1.163, 5.438, 14.943], [3.492, 6.64, 14.31], [4.543, 5.071, 14.106], [7.28, 1.894, 17.784]]}, "run_times": ["melt and quench of 2 cells with the learned potential PET-MAD, 64 runs (164 atoms): 2,289 to 4,539 s each on 4 vCPUs (AMD EPYC, Intel Xeon).", "r²SCAN relaxation, 128 runs (164 atoms): 127 to 995 s each on 16 vCPUs (AMD EPYC, Intel Xeon).", "HSE06 single point, 4 runs (164 atoms): 463 to 758 s each on 16 vCPUs (AMD EPYC)."]}